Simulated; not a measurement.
{"material": "amorphous Si₇₃B₂₇ oxide", "nominal_atomic_percent": {"B": 9.42, "O": 65.1, "Si": 25.48}, "how_its_cells_were_made": "The learned potential PET-MAD-S 1.6 cooled 6 melts of about 102 atoms (starting temperature 4200 to 4500 K) at 120 K/ps, with its pressure corrected to DFT's, to 45% of their starting temperature, and then to 300 K in a few ps. VASP, in r²SCAN+rVV10 without spin, then relaxed each glass's atoms and volume at 0 K. Springs kept the hot anions from pairing. So fast a quench leaves more disorder than a real glass has, and the composition may really crystallise or unmix.", "cell": "Number 5 of 6. One cell's values scatter about the glass's.", "atoms_in_the_cell": {"B": 10, "O": 65, "Si": 25}, "structure": {"method": "A learned potential's quench, last relaxed in r²SCAN+rVV10 by our DFT code.", "cubic_cell_side_angstrom": 11.571, "positions_angstrom": {"B": [[11.35, 2.8, 7.87], [0.42, 5.88, 0.09], [9.73, 1.96, 0.46], [2.51, 9.68, 11.32], [11.54, 3.46, 0.29], [2.63, 10.99, 6.85], [0.1, 0.91, 9.35], [1.28, 6.71, 9.46], [8.13, 2.38, 10.19], [1.33, 3.29, 9.67]], "O": [[6.69, 8.06, 0.03], [7.15, 10.98, 8.08], [2.64, 3.21, 9.97], [2.5, 7.05, 8.98], [9.33, 7.49, 7.68], [9.37, 9.53, 4.15], [6.08, 10.66, 10.47], [4.69, 0.03, 3.57], [1.6, 9.07, 0.57], [10.94, 1.62, 8.43], [5.92, 9.63, 2.1], [10.86, 9.14, 1.96], [10.65, 10.11, 8.35], [8.27, 11.4, 5.77], [11.04, 0.15, 10.3], [1.46, 0.91, 9.21], [9.34, 2.38, 10.8], [1.4, 10.5, 7.13], [7.09, 3.44, 0.95], [5.69, 11.13, 5.92], [8.98, 1.06, 1.17], [7.52, 3.6, 9.98], [10.8, 9.19, 10.88], [3.8, 9.89, 0.18], [3.84, 0.52, 10.37], [3.42, 11.28, 7.94], [0.84, 3.51, 8.4], [5.25, 6.29, 4.84], [11.52, 7.03, 0.61], [6.75, 1.78, 6.87], [5.26, 0.34, 1.06], [7.45, 1.25, 9.87], [5.09, 3.16, 10.8], [4.51, 1.89, 5.6], [8.07, 2.55, 3.19], [10.82, 10.95, 5.8], [4.28, 6.53, 7.17], [11.47, 8.46, 6.54], [0.11, 4.73, 0.75], [2.13, 10.11, 10.07], [6.31, 4.57, 3.18], [4.57, 2.58, 8.2], [11.2, 5.86, 6.75], [8.85, 4.98, 7.53], [3.06, 11.22, 5.58], [0.13, 7.21, 8.91], [7.65, 6.67, 9.45], [6.85, 6.53, 6.98], [9.68, 4.83, 4.92], [9.68, 0.52, 3.69], [10.12, 7.08, 3.42], [8.8, 4.95, 2.43], [4.27, 5.0, 9.18], [6.02, 7.08, 2.38], [5.6, 4.22, 6.45], [1.2, 5.86, 10.53], [6.17, 5.55, 11.25], [5.08, 7.39, 9.62], [0.43, 3.04, 10.66], [8.31, 8.44, 2.02], [10.81, 2.56, 1.04], [8.69, 10.46, 10.12], [10.67, 3.26, 6.78], [7.23, 0.12, 2.87], [7.76, 6.48, 4.26]], "Si": [[7.35, 11.23, 9.65], [5.37, 2.65, 6.77], [11.46, 10.02, 6.94], [4.15, 3.43, 9.51], [5.5, 5.85, 6.37], [10.08, 4.72, 6.48], [9.67, 8.56, 2.89], [6.99, 0.17, 6.67], [7.57, 3.87, 2.42], [5.77, 11.2, 2.43], [2.7, 11.48, 9.39], [4.49, 0.31, 5.15], [0.03, 8.64, 0.6], [8.14, 6.41, 7.93], [4.77, 11.14, 11.3], [6.3, 6.12, 3.64], [9.16, 5.83, 3.76], [6.44, 3.97, 11.14], [6.4, 6.94, 10.47], [10.94, 7.27, 7.48], [4.01, 6.52, 8.76], [6.75, 8.32, 1.63], [8.52, 1.07, 2.72], [10.28, 10.35, 9.91], [9.52, 10.98, 4.85]]}}, "density": {"method": "The volume that VASP's r²SCAN+rVV10 gave after the learned potential's quench.", "known_error": "It was 4% from the measured density (root mean square) in 45 oxide glasses and dense films.", "caution": "Some of these results are doubtful; see the notes after them.", "g_per_cm3": 1.98, "notes_on_the_results": {"caution": ["In this cell, 12% of the volume lies over 2.2 Å from any atom, where silica's cells have under 10%. Such holes can put the density, the conductivity and the dielectric constants far under a dense film's."]}}, "thermal_conductivity": {"method": "Calculated by the harmonic theory of Allen and Feldman, in r²SCAN+rVV10 without spin, by our plane-wave PAW DFT code. That relaxed the cell's atoms again at its volume, to 0.003 eV/Å, and found its force constants by perturbation theory, at 500 eV and Γ. They were interpolated to 4×4×4 wavevectors, with the long-ranged forces of the Born charges. A mode's diffusivity sums its couplings to the others by the heat flux, and we gave that sum's delta function a Gaussian's standard deviation of 1.6 meV, which is four spacings of the lower half of the modes. The modes have Bose–Einstein statistics, and the structure is frozen at every temperature. Anharmonicity, the long free paths of sound waves, any electrons' heat and a film's interfaces are left out.", "known_error": "It usually reads low, and it failed its check on films. For about 55 bulk oxide glasses at room temperature, it gave a median 0.8 of the measured value, and 0.65 to 1.1 for eight in ten. About a quarter of those were measured as diffusivities, which we multiplied by our own heat capacities. For 19 oxide and nitride films the median was 0.8 too, but that range was 0.5 to 1.6, and it predicted the changes between one laboratory's films no better than assuming none. In–Zn and In–Ga–Zn oxides read 0.45 to 0.75, and no oxide of Hf or Zr could be checked. Other temperatures are nearly unchecked, and the cold values can be much lower still, as Si₃N₄'s was at 100 K.", "at_300_k_w_per_m_k": 0.797, "along_x_y_and_z_at_300_k_w_per_m_k": [0.769, 0.699, 0.922], "by_temperature_w_per_m_k": {"100 K": 0.396, "150 K": 0.549, "200 K": 0.657, "250 K": 0.737, "300 K": 0.797, "400 K": 0.881, "500 K": 0.936, "600 K": 0.973}}, "dielectric_response": {"method": "Perturbation theory in r²SCAN+rVV10 by our DFT code, on a shifted 2×2×2 mesh, with the ions' part from the harmonic modes at Γ. One soft mode can dominate that part in a cell.", "known_error": "These weren't themselves checked against measurements. In 356 oxide cells both constants were a median 2% above those of a method in VASP, whose static constant erred by about 25% against measured oxides. That one was 1.6 to 1.8 times too high for five of nine films with much La or Zr, and only 0.4 to 0.6 of the four highest measured constants, those of Nb₂O₅, SrTa₂O₆, LaLuO₃ and a bismuth borate.", "electronic_dielectric_constant": 2.04, "static_dielectric_constant": 3.4, "mean_born_charges_e": {"B": 2.2, "O": -1.56, "Si": 3.19}}, "run_times": ["r²SCAN+rVV10 relaxation, perturbation theory with a field and Allen–Feldman sums in our DFT code (100 atoms): 812 s on 16 vCPUs (AMD EPYC)."]}